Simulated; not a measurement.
{"formula": "LaScNi2Ga2", "space_group": "P-3m1", "property": "surface energy and work function", "of": {"face": "(0 0 0 1)", "terminations": ["La, with NiGa at 2.16 Å beneath it as cut", "NiGa, with Sc at 1.33 Å beneath it as cut"]}, "method": {"name": "r²SCAN on a slab", "program": "dft", "known_error": "In our r²SCAN tests, work functions were 0.2 eV too low on average and up to 0.7 (37 faces of 16 crystals), and five elements' mean surface energies within 21% of measurement; compounds' are untested."}, "notes": ["The slab has no spin, so any moment that Ni would take up at the face is left out.", "The surface stress is rough: in our test on one face of a metal, it went from 0.8 to 1.9 N/m with the mesh and the thickness.", "The cut breaks 19.0 La–Ga (3.26 Å), 19.0 La–Ni (3.30 Å) and 6.3 La–Sc (3.48 Å) bonds per nm², for the two new faces together.", "The slab's two sides differ, so its energy and stress are their means, and any pair of numbers is in the order of the terminations.", "The slab is bare and stoichiometric. A learned potential (PET-OMat) chose its cut and starting positions, from which r²SCAN relaxed it, with its middle held. A reconstruction may have been missed, and no other thickness was tried."], "values": {"mean_surface_energy_J_per_m2": 1.22, "work_function_eV": [3.05, 4.81], "mean_tensile_surface_stress_averaged_over_directions_N_per_m": 0.7, "outer_atoms_move_out_from_slab_middle_A": [{"La": -0.23}, {"Ni": -0.41, "Ga": 0.18}]}, "structure": {"cell": {"a": 4.274, "c": 6.969}, "sites": [["La", "1a", 0, 0, 0], ["Sc", "1b", 0, 0, 0.5], ["Ni", "2d", "1/3", "2/3", 0.3138], ["Ga", "2d", "1/3", "2/3", 0.6953]], "relaxed_in": "r²SCAN", "starting_structure": "a calculated one from the Alexandria database", "slab": {"atoms": 12, "thickness_A": 13.9, "surface_cell": {"a": 4.27, "b": 4.27, "gamma": 120.0}}}, "ground_state": {"method": "r²SCAN", "program": "dft", "energy_above_hull_meV_per_atom": 32, "magnetic_order": "none"}, "notes_on_the_results": {"notes": ["Another cut of this face gives 1.21 J/m²."]}, "run_times": {"this_property": ["The learned potential PET-OMat, first guess at the structure, which DFT may not use (6 atoms): 10 s on 4 vCPUs (AMD EPYC).", "The learned potential PET-OMat, screening and relaxations of candidate slabs, 4 runs (at most 112 atoms): from 40 s (1 face) to 5.2 min (12 faces) on 16 vCPUs, summing to 7.6 min.", "r²SCAN relaxation in a fixed cell, 6 runs (cell with vacuum): from 16 s (12 atoms, 81 k-points, 8 steps) to 2.9 min (30 atoms, 45 k-points, 6 steps) on 16 vCPUs, summing to 10 min.", "r²SCAN single point, 4 runs: from 22 s (6 atoms, 1,690 k-points) to 1.9 min (6 atoms, 1,872 k-points) on 4 vCPUs (Intel Xeon), summing to 4.4 min.", "r²SCAN single point, 8 runs: from 52 s (12 atoms, 1,040 k-points) to 3.3 min (48 atoms, 52 k-points, cell with vacuum) on 16 vCPUs, summing to 12 min.", "Together these used 8.4 vCPU-hours.", "These runs were for 6 cuts of its faces together."]}}